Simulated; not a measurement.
{"formula": "Li3CeSb2", "space_group": "P-3m1", "property": "magnetic ordering temperature, exchange couplings and magnons", "method": {"name": "r²SCAN fit to collinear orders' energies, with a classical Monte Carlo", "program": "The DFT code and UppASD 6.0.2", "known_error": "Our tests had too few crystals with such spins to give its error."}, "notes": ["These values belong to the calculated collinear order, which may well not be the real one, and another order would have others.", "The couplings are from the energies of collinear orders, with the relaxed crystal held. 16 runs were made, in cells of up to 24 atoms. The k-meshes have 32 to 98 points.", "The Curie–Weiss temperature is much rougher than an ordering temperature, and can have the wrong sign where couplings compete.", "With the same couplings, quantum spins S would have mean-field and Curie–Weiss temperatures (S + 1)/S times as large as these classical ones.", "The remaining notes are on the crystal's structure and ground state.", "r²SCAN leaves the 4f electron of trivalent Ce at the Fermi level, which can make an insulator a metal. A partly filled 4f shell has several states in r²SCAN, and a calculation can end in one that is up to 0.1 eV per atom above the lowest.", "In our tests on intermetallic compounds and pnictides of trivalent Ce, HSE06 narrowed the gap in over a third, and widened it in most others. So the gap in r²SCAN can be too wide as well as too narrow.", "r²SCAN can choose the wrong magnetic order, or give one to a crystal that really has none."], "caution": "Some of these results are doubtful; see the notes after them.", "values": {"neel_temperature_K": null}, "structure": {"cell": {"a": 4.619, "c": 7.419}, "sites": [["Li", "1a", 0, 0, 0], ["Li", "2d", "1/3", "2/3", 0.1426], ["Ce", "1b", 0, 0, 0.5], ["Sb", "2d", "1/3", "2/3", 0.7562]], "relaxed_in": "r²SCAN", "starting_structure": "a calculated one from the Materials Project"}, "ground_state": {"method": "r²SCAN", "program": "dft", "energy_above_hull_meV_per_atom": 0, "magnetic_order": "antiferromagnetic"}, "notes_on_the_results": {"notes": ["Because of the f moments of Ce, none of the figures below is given as a value.", "They are fitted to E = −Σ J e·e over pairs of unit vectors, so a positive J favours parallel spins. There are 5 couplings, out to 9.2 Å, which take in those of longer bonds. Of the couplings, 2 are too small to tell from none, and taken as none. The fit misses the energies by 0.11 meV per spin, where those energies span 2.9 meV per spin. So large a misfit could hide weak couplings that matter, so the results are rough. The spins are Ce 1.0 μB, by the orders' net moments. Spin–orbit coupling is left out, and the functional describes the f moments of Ce badly, so what follows may be far from the truth.", "The chief couplings in meV, each with the first atom's number of such neighbours and how their spins lie: Ce–Ce −0.47 (6 at 4.62 Å, 67% opposed), −0.09 (12 at 8.74 Å, 67% opposed), −0.08 (6 at 9.24 Å, parallel).", "All of one atom's couplings add up to: Ce +0.81 meV. In such a sum each counts as positive where it favours this order. In the model, parallel spins lie 2.6 meV per spin above this order, with the structure held.", "Cooled in UppASD, the model ends in a spiral or canted state, 0.69 meV per spin below this order. That gain is 63.1% of the cooled state's energy. In that state the Ce–Ce pairs at 4.62 Å that are parallel in this order have a mean cosine of −0.50, and the Ce–Ce pairs at 4.62 Å that are opposed in this order have a mean cosine of −0.50.", "In a classical Monte Carlo (UppASD) the cooled state orders at 5.6 K, against 8.5 K in mean field. That state isn't the collinear order that was calculated. The order's stiffness depends on distant couplings, which stand in for all longer ones, so the Monte Carlo's figure is rough. The Curie–Weiss temperature is −17 K."]}, "run_times": {"this_property": ["r²SCAN single point, 6 runs (12 atoms, spin-polarised): from 29 s (98 k-points) to 63 s (72 k-points) on 4 vCPUs (AMD EPYC), summing to 5.0 min.", "r²SCAN single point, 10 runs (24 atoms, spin-polarised): from 24 s (36 k-points) to 49 s (40 k-points) on 16 vCPUs (AMD EPYC), summing to 6.3 min.", "UppASD, classical Heisenberg Monte Carlo temperature scan with the model's ground state (2 spins and 24 couplings per cell, supercells of some thousands of spins): 26 s on 16 vCPUs (AMD EPYC).", "Together these used 2.1 vCPU-hours."]}}